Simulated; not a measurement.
{"formula": "CaMn4Sn6", "space_group": "I-42m", "property": "Mössbauer parameters", "of": {"nucleus": "119Sn"}, "method": {"name": "r²SCAN", "program": "dft", "known_error": "In our tests its isomer shifts missed 27 measured ones by 0.12 mm/s on average, and its splittings were typically a quarter off, and too large for tin(II)."}, "notes": ["The parameters are for atoms at rest. Velocities are for the γ ray of 23.87 keV. The splitting has the sign of eQVzz, for the excited level's tabulated quadrupole moment Q of −132 mb (Stone, IAEA, INDC(NDS)-0833, 2021). A site's number counts its element's sites in the structure's order.", "The hyperfine field rests on the calculated magnetic order, leaves out its orbital and dipolar parts, and isn't given as a value. At Sb in Pd₂MnSb it was 15% too large (Phys. Rev. C 13, OSTI 7362589).", "The isomer shift is against CaSnO₃ or SnO₂, from the density at the nucleus by a straight line that is fitted to the measured shifts of 27 sites. How well it ranks similar crystals hasn't been tested.", "Spin–orbit coupling is left out, which can move the gradients at and beside Sn. In our tests it moved some heavy elements' by next to nothing, and Bi's in Bi₂Se₃ by over half.", "The gradients are those of the magnetic state, whose order, uneven filling of the orbitals or slight distortion can give a site a gradient or an asymmetry that the structure's symmetry forbids.", "A range runs over a site's atoms, which the magnetic state makes differ.", "The remaining notes are on the crystal's structure and ground state.", "r²SCAN puts grey tin, the reference for Sn, about 0.1 eV per atom too far below white tin, the metal (against the real difference in Mehl et al., arXiv:2010.07168). So a metal's formation energy can be about 0.1 eV too high for each Sn atom, as our fit to measured intermetallics also finds, with a wide scatter. That changes its energy above the hull only where elemental Sn is a competing phase.", "r²SCAN can give a metal moments that are too large, or that the real one lacks, and can choose the wrong order.", "r²SCAN's large moments on Mn made several metals' volumes over 5% too large in our tests."], "caution": "The crystal's structure or ground state is in some doubt; see the notes after the results.", "values": {"sites": {"Sn1": {"isomer_shift_mm_per_s": 2.08, "quadrupole_splitting_mm_per_s": -1.36, "Vzz_1e21_V_per_m2": 16.1, "asymmetry": 0.37, "Vzz_axis": "along c", "contact_hyperfine_field_T": null}, "Sn2": {"isomer_shift_mm_per_s": {"from": 2.23, "to": 2.28}, "quadrupole_splitting_mm_per_s": {"from": 1.98, "to": 2.28}, "Vzz_1e21_V_per_m2": {"from": -27.1, "to": -22.6}, "asymmetry": {"from": 0.29, "to": 0.6}, "Vzz_axis": "towards a neighbouring Mn", "contact_hyperfine_field_T": null}}, "mean_isomer_shift_mm_per_s": 2.2}, "structure": {"cell": {"a": 7.031, "c": 9.893}, "sites": [["Ca", "2a", 0, 0, 0], ["Mn", "8i", 0.1486, 0.1486, 0.4202], ["Sn", "4c", 0, 0.5, 0], ["Sn", "8i", 0.2, 0.2, 0.704]], "relaxed_in": "r²SCAN", "starting_structure": "a calculated one from the Open Quantum Materials Database"}, "ground_state": {"method": "r²SCAN", "program": "dft", "energy_above_hull_meV_per_atom": 107, "magnetic_order": "antiferromagnetic"}, "notes_on_the_results": {"notes": ["At Sn1 the calculation gives a contact hyperfine field of zero.", "At Sn2 the calculation gives a contact hyperfine field of size 10.2 to 45.2 T.", "By Löwdin's projections, Sn1's valence shell holds 1.53 s and 2.89 p electrons, of which the p orbital along the axis of Vzz holds 0.80 electrons, and the two across it 1.04 each on average; Sn2's valence shell holds 1.60 s and 2.81 p electrons, of which the p orbital along the axis of Vzz holds 1.14 electrons, and the two across it 0.83 each on average. These counts move charge from anions to cations, so they compare only between sites with like neighbours, and to about 0.03 electron. In our tests such counts followed large changes of a gradient, but not always those of about 10%. In a few test crystals an s electron was worth about +3.6 mm/s of shift, and a p electron −0.4.", "The remaining notes are on the crystal's structure and ground state.", "In its magnetic order, a distortion shifts atoms by up to 0.06 Å, which is averaged out in the structure that is given."]}, "run_times": {"this_property": ["r²SCAN single point with electric field gradients, 2 runs (22 atoms, spin-polarised): 97 s (192 k-points) and 3.1 min (392 k-points) on 16 vCPUs (AMD EPYC).", "r²SCAN single point (22 atoms, 192 k-points, spin-polarised): 5.9 min on 16 vCPUs (Intel Xeon).", "Together these used 2.8 vCPU-hours."]}}